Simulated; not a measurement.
{"material": "amorphous SiO₂/largely crystalline HfO₂ with an oxide layer of 50% Ga and 50% Gd", "family": "dipole layers between amorphous silica and largely crystalline hafnia", "design": {"dopant": "Ga", "codopant": "Gd", "share": 50}, "added_cations_1e14_per_cm2": {"Ga": 3.63, "Gd": 3.63}, "method": "Learned potentials made this structure. NEP89 quenched the two films, and PET-MAD relaxed them, and then, with every mass set to 25 u, melted the middle of the stack at 5000 K, held it at 3200 K for 4.5 ps, cooled it to 1400 K in 9 ps and then to 100 K, and relaxed it. r²SCAN in VASP at 420 eV (PAW, Γ point, dipole correction) then relaxed it for up to 12 steps, towards 0.12 eV/Å. Atoms tagged 0 stayed where the potentials put them, and those tagged 2 moved as one body. A threshold shift is the vacuum step of a blank, which is the same stack with a layer of HfO₂, less this stack's. The learned potential is poor for open 4f shells, so it melted Y in place of Gd, and only the DFT relaxation tells the two apart. There Gd is trivalent, with its 4f electrons held in the core, so their levels are left out of the gap. Our DFT code has no PAW file of Eu, Gd or Yb with 4f in the core, so VASP calculated these cells. The undoped ones are our DFT code's.", "check_against_measurements": "This method missed its check: for six elements, differences between mean shifts were 0.32 V off, where 0.25 was allowed and predicting no change gives 0.44. That supports a large change's direction, and not its size. The other quantities are unchecked. No measured shift was compared for Ga. Measured with Gd alone, in other stacks: about −0.35 V from a cap of unknown dose, though +0.11 V without the gate's silicon overlayer (Caraveo-Frescas et al., Applied Physics Letters, 2012).", "limits": "There is no silicon channel, gate metal or fixed charge, and the layer was put at the interface by hand. The potentials have no explicit long-range electrostatics. PET-MAD's energies favour large dipoles more than r²SCAN's do, so it probably exaggerates differences between layers. The slab's free faces can set its gap. The melt's height is fixed by an assumed volume for each oxide, which the added thickness mostly repeats.", "note": "This is one small glass. Its step scatters from glass to glass by 0.6 to 1.2 V, depending on the layer, so only the mean of many is a prediction. A state's shares are of its weight inside VASP's PAW spheres, and another division would give other shares.", "zero_of_the_shifts": "The blank only adds HfO₂ to HfO₂, which should shift nothing, yet its vacuum step lies 0.26 ± 0.05 V from that of the stack with no layer, for an unknown cause. So the zero of these shifts is unsure by about that much, and those from the blank were mostly more negative than the measured ones. This layer's mean shift is negative from the blank and positive from the stack with no layer, so the calculation doesn't show which way it moves a threshold.", "threshold_shift_of_all_cells_V": {"mean": -0.247, "standard_error": 0.072, "cells": 127, "mean_from_the_stack_with_no_layer": 0.017}, "r2SCAN": {"vacuum_step_hafnia_less_silica_eV": -1.726, "slab_gap_eV": 4.013, "highest_filled_state_shares": {"O": 0.92, "Si": 0.01, "Hf": 0.0, "Ga": 0.01, "Gd": 0.06}, "lowest_empty_state_shares": {"O": 0.14, "Si": 0.0, "Hf": 0.82, "Ga": 0.03, "Gd": 0.0}, "threshold_shift_V": 0.086, "largest_force_left_eV_per_angstrom": 0.366, "dopants": {"Ga": {"effective_coordination_number": 4.39, "oxygen_bond_angstrom": 1.891, "share_of_its_oxygens_on_Si": 0.29, "share_of_its_oxygens_on_Hf": 0.71}, "Gd": {"effective_coordination_number": 4.17, "oxygen_bond_angstrom": 2.241, "share_of_its_oxygens_on_Si": 0.64, "share_of_its_oxygens_on_Hf": 0.43}}, "Si_O_Si_bridges": 41, "oxygens_on_one_Si": 14, "O_O_bonds": 0}, "HSE06_on_that_structure": {"slab_gap_eV": 5.203}, "structure_from_the_learned_potentials": {"cell_angstrom": [10.5, 10.5, 29.0], "elements": "O O Si O Si O Si O O O O Si O Si O O Si O O O O O O Si O O O O Si O O O Si Si Si O O Si O O Si O Si O O Si Si O O Si O Si Si O Si Si O O O O O O O O O O O Si O O Si Si O O Hf Hf O O O Hf Hf O O O O Hf Hf O Hf O Hf Hf O O O O O O O Hf Hf O O O O O O O O O Hf Hf O O O Hf Hf O O Hf O Hf O O O O Hf O Hf Hf O Hf Hf O O O O O Hf O Hf O O O Ga O O O Gd O O Ga O Gd O Ga O O O Ga O Gd O Gd", "tags": "00001100111011010101000000110000100001011011001110101111010001100100101011122122111212212221211121221111211112211212122221222111222112221212122111111111111111111111", "positions_angstrom": [[2.664, 7.051, 7.504], [5.564, 3.476, 7.976], [6.219, 0.589, 7.006], [2.446, 10.055, 8.916], [5.673, 2.704, 11.481], [5.933, 1.337, 10.602], [6.163, 3.412, 6.475], [1.375, 8.033, 5.471], [2.76, 8.296, 14.163], [6.592, 6.808, 10.112], [10.289, 6.72, 12.21], [8.824, 4.387, 7.293], [4.887, 6.144, 12.083], [2.635, 7.17, 15.297], [7.292, 1.156, 8.118], [0.814, 5.502, 10.21], [5.41, 6.345, 5.982], [3.996, 7.12, 9.831], [6.736, 7.254, 5.672], [0.104, 10.49, 10.043], [0.376, 8.959, 7.723], [8.032, 5.595, 7.973], [9.531, 3.603, 8.533], [0.558, 3.048, 8.555], [3.46, 4.846, 8.554], [6.916, 9.828, 6.271], [5.862, 3.271, 16.147], [4.778, 2.751, 12.85], [0.179, 8.973, 6.124], [4.008, 6.889, 5.288], [3.392, 2.081, 8.576], [5.607, 4.732, 5.658], [0.671, 4.18, 11.139], [7.649, 8.38, 6.463], [3.836, 6.4, 8.431], [9.908, 4.815, 6.153], [5.872, 1.86, 6.008], [9.503, 0.012, 11.257], [5.21, 6.528, 7.58], [1.057, 8.1, 10.137], [8.605, 2.782, 11.54], [7.77, 8.082, 8.073], [5.213, 7.238, 10.936], [9.164, 7.009, 9.904], [9.162, 8.438, 5.825], [3.307, 0.58, 7.953], [7.821, 6.819, 9.052], [6.766, 0.574, 13.81], [9.634, 4.014, 11.708], [0.934, 4.253, 6.047], [1.624, 4.274, 12.415], [4.21, 3.451, 8.839], [7.333, 1.077, 9.744], [0.601, 10.266, 16.122], [0.97, 9.415, 9.18], [7.17, 9.618, 14.396], [0.987, 2.714, 5.425], [4.702, 3.572, 10.446], [1.383, 4.032, 7.576], [1.86, 5.415, 5.414], [4.829, 0.07, 7.702], [1.045, 2.976, 10.095], [8.078, 10.309, 10.433], [2.594, 0.757, 6.498], [7.766, 3.491, 6.494], [8.22, 2.384, 10.035], [0.278, 0.039, 5.618], [2.464, 6.873, 5.884], [5.071, 8.709, 11.557], [0.528, 1.597, 7.807], [0.092, 6.893, 10.626], [1.073, 1.298, 6.277], [0.361, 4.94, 16.997], [8.037, 4.392, 17.887], [6.176, 3.164, 18.073], [2.6, 8.596, 23.292], [1.129, 8.599, 21.898], [0.062, 6.86, 20.008], [9.1, 8.607, 21.691], [2.602, 1.594, 23.291], [7.288, 6.172, 17.806], [10.282, 10.44, 20.027], [5.025, 6.917, 20.145], [1.454, 10.348, 23.712], [1.821, 1.995, 19.386], [2.601, 5.092, 23.289], [0.017, 3.346, 22.176], [7.428, 3.128, 19.984], [7.854, 5.098, 23.276], [3.899, 6.845, 23.662], [5.264, 6.847, 22.186], [4.03, 8.601, 19.539], [3.897, 10.346, 23.667], [4.854, 1.428, 17.964], [5.379, 8.919, 17.975], [6.806, 7.009, 16.147], [9.1, 1.597, 21.694], [3.901, 7.079, 16.262], [1.132, 5.095, 21.893], [5.261, 10.346, 22.188], [0.764, 3.33, 18.186], [2.463, 5.688, 14.577], [1.874, 1.966, 16.949], [5.461, 5.189, 18.223], [3.846, 8.6, 21.706], [1.333, 7.376, 16.298], [7.334, 1.438, 18.02], [4.633, 3.338, 19.848], [2.747, 10.109, 19.01], [6.376, 8.598, 21.892], [5.265, 3.346, 22.185], [1.458, 1.342, 15.167], [7.899, 6.595, 19.72], [6.378, 1.595, 21.899], [9.1, 7.303, 17.608], [0.019, 6.847, 22.174], [0.997, 6.546, 18.21], [9.151, 6.85, 23.644], [6.708, 10.345, 23.71], [7.853, 8.598, 23.278], [9.104, 5.099, 21.691], [3.687, 1.475, 19.588], [1.454, 3.347, 23.712], [9.149, 10.35, 23.654], [3.85, 1.594, 21.705], [3.248, 0.905, 14.349], [9.169, 8.368, 19.536], [10.063, 3.508, 19.899], [7.855, 1.596, 23.282], [0.016, 10.35, 22.179], [3.898, 3.342, 23.661], [0.963, 0.237, 18.259], [8.705, 1.481, 19.552], [6.378, 5.098, 21.891], [6.709, 3.35, 23.707], [1.456, 6.844, 23.707], [0.269, 8.805, 18.196], [9.148, 3.348, 23.647], [9.9, 8.542, 16.168], [3.85, 5.093, 21.705], [3.937, 5.311, 19.522], [1.132, 1.598, 21.897], [6.71, 6.849, 23.705], [5.094, 10.399, 20.103], [5.384, 8.053, 16.297], [9.993, 1.673, 18.031], [9.802, 7.211, 14.698], [2.077, 4.789, 18.876], [4.159, 9.531, 13.251], [7.489, 8.449, 13.334], [7.123, 3.23, 12.085], [9.216, 7.931, 13.083], [9.386, 1.453, 12.068], [3.654, 4.735, 12.888], [2.802, 7.158, 18.915], [8.487, 4.665, 19.915], [7.837, 9.926, 19.373], [9.911, 9.464, 12.379], [8.287, 9.59, 15.586], [6.236, 0.011, 18.505], [5.583, 9.352, 15.014], [5.307, 1.764, 14.853], [0.497, 2.925, 14.657], [0.386, 5.061, 14.566]]}, "structure_after_r2SCAN": {"cell_angstrom": [10.5, 10.5, 29.0], "elements": "O O Si O Si O Si O O O O Si O Si O O Si O O O O O O Si O O O O Si O O O Si Si Si O O Si O O Si O Si O O Si Si O O Si O Si Si O Si Si O O O O O O O O O O O Si O O Si Si O O Hf Hf O O O Hf Hf O O O O Hf Hf O Hf O Hf Hf O O O O O O O Hf Hf O O O O O O O O O Hf Hf O O O Hf Hf O O Hf O Hf O O O O Hf O Hf Hf O Hf Hf O O O O O Hf O Hf O O O Ga O O O Gd O O Ga O Gd O Ga O O O Ga O Gd O Gd", "tags": "00001100111011010101000000110000100001011011001110101111010001100100101011122122111212212221211121221111211112211212122221222111222112221212122111111111111111111111", "positions_angstrom": [[2.664, 7.051, 7.504], [5.564, 3.476, 7.976], [6.219, 0.589, 7.006], [2.446, 10.055, 8.916], [5.719, 2.609, 11.451], [5.984, 1.302, 10.523], [6.163, 3.412, 6.475], [1.375, 8.033, 5.471], [2.625, 7.793, 13.897], [6.651, 6.732, 10.101], [10.479, 6.636, 12.102], [8.824, 4.387, 7.293], [4.917, 6.431, 12.186], [2.669, 6.814, 15.154], [7.292, 1.156, 8.118], [0.845, 5.4, 10.106], [5.41, 6.345, 5.982], [4.031, 7.055, 9.852], [6.736, 7.254, 5.672], [0.142, 10.399, 10.107], [0.376, 8.959, 7.723], [8.032, 5.595, 7.973], [9.531, 3.603, 8.533], [0.558, 3.048, 8.555], [3.46, 4.846, 8.554], [6.916, 9.828, 6.271], [6.101, 2.831, 15.936], [4.835, 2.624, 12.82], [0.179, 8.973, 6.124], [4.008, 6.889, 5.288], [3.392, 2.081, 8.576], [5.607, 4.732, 5.658], [0.72, 4.13, 11.113], [7.649, 8.38, 6.463], [3.836, 6.4, 8.431], [9.908, 4.815, 6.153], [5.872, 1.86, 6.008], [9.513, -0.094, 11.296], [5.21, 6.528, 7.58], [1.16, 8.021, 10.044], [8.671, 2.687, 11.559], [7.77, 8.082, 8.073], [5.309, 7.307, 10.866], [9.234, 7.002, 9.866], [9.162, 8.438, 5.825], [3.307, 0.58, 7.953], [7.871, 6.815, 9.042], [6.846, 0.338, 13.601], [9.711, 3.918, 11.745], [0.934, 4.253, 6.047], [1.712, 4.252, 12.359], [4.21, 3.451, 8.839], [7.401, 1.006, 9.728], [0.732, 9.76, 15.918], [0.993, 9.383, 9.169], [7.231, 9.359, 14.105], [0.987, 2.714, 5.425], [4.73, 3.554, 10.462], [1.383, 4.032, 7.576], [1.86, 5.415, 5.414], [4.829, 0.07, 7.702], [1.061, 2.906, 10.086], [8.11, 10.222, 10.43], [2.594, 0.757, 6.498], [7.766, 3.491, 6.494], [8.351, 2.266, 10.045], [0.278, 0.039, 5.618], [2.464, 6.873, 5.884], [5.219, 8.859, 11.241], [0.528, 1.597, 7.807], [0.19, 6.822, 10.52], [1.073, 1.298, 6.277], [0.461, 4.46, 16.913], [8.15, 4.072, 17.617], [6.459, 2.668, 17.813], [2.898, 8.018, 22.966], [1.428, 8.021, 21.572], [0.248, 6.254, 19.672], [9.398, 8.029, 21.365], [2.9, 1.016, 22.965], [7.237, 5.794, 17.569], [10.599, 9.882, 19.726], [5.354, 6.342, 19.81], [1.752, 9.769, 23.386], [2.118, 1.37, 19.036], [2.899, 4.514, 22.963], [0.316, 2.767, 21.85], [7.749, 2.624, 19.669], [8.153, 4.52, 22.95], [4.197, 6.267, 23.335], [5.562, 6.268, 21.86], [4.344, 8.018, 19.216], [4.196, 9.767, 23.34], [5.139, 0.84, 17.617], [5.802, 8.298, 17.73], [6.661, 6.287, 15.783], [9.399, 1.018, 21.368], [3.823, 7.149, 16.215], [1.431, 4.517, 21.567], [5.56, 9.768, 21.862], [1.064, 2.75, 17.86], [2.742, 5.249, 14.62], [2.152, 1.472, 16.588], [5.563, 4.629, 17.909], [4.145, 8.022, 21.379], [1.277, 6.783, 16.033], [7.628, 0.952, 17.749], [4.928, 2.732, 19.541], [3.046, 9.494, 18.652], [6.674, 8.019, 21.566], [5.563, 2.767, 21.859], [1.482, 0.876, 14.896], [8.166, 6.054, 19.464], [6.676, 1.016, 21.573], [8.656, 7.338, 17.344], [0.318, 6.268, 21.848], [1.317, 6.003, 18.007], [9.449, 6.272, 23.318], [7.006, 9.766, 23.384], [8.151, 8.02, 22.951], [9.402, 4.52, 21.364], [3.98, 0.878, 19.254], [1.752, 2.768, 23.386], [9.448, 9.771, 23.328], [4.148, 1.015, 21.379], [3.217, 0.463, 14.028], [9.313, 7.832, 19.246], [10.373, 2.929, 19.581], [8.154, 1.017, 22.955], [0.314, 9.771, 21.852], [4.196, 2.764, 23.335], [1.216, -0.387, 18.004], [9.009, 0.99, 19.262], [6.676, 4.52, 21.565], [7.007, 2.772, 23.38], [1.755, 6.266, 23.381], [0.435, 8.141, 17.932], [9.447, 2.77, 23.321], [9.904, 8.142, 15.963], [4.148, 4.514, 21.379], [4.17, 4.724, 19.274], [1.43, 1.019, 21.57], [7.008, 6.27, 23.379], [5.366, 9.818, 19.785], [5.537, 7.646, 15.951], [10.297, 1.102, 17.739], [9.684, 6.8, 14.552], [2.402, 4.187, 18.501], [4.08, 9.087, 13.044], [7.492, 8.173, 13.038], [7.171, 3.157, 12.035], [9.249, 7.682, 12.952], [9.411, 1.345, 12.116], [3.82, 4.688, 12.732], [3.046, 6.55, 18.842], [8.797, 4.19, 19.545], [8.116, 9.503, 19.21], [9.899, 9.344, 12.423], [8.363, 9.257, 15.277], [6.561, -0.517, 18.197], [5.66, 9.045, 14.761], [5.318, 1.354, 14.734], [0.621, 2.56, 14.533], [0.521, 4.719, 14.489]]}, "run_times": ["melt and quench of 2 cells with the learned potential PET-MAD, 64 runs (164 atoms): 2,057 to 6,006 s each on 4 vCPUs (AMD EPYC, Intel Xeon).", "r²SCAN relaxation in VASP, 128 runs (164 atoms): 803 to 10,857 s each on 16 vCPUs (AMD EPYC, Intel Xeon).", "HSE06 single point in VASP, 4 runs (164 atoms): 1,574 to 2,315 s each on 16 vCPUs (AMD EPYC, Intel Xeon)."]}